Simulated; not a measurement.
{"formula": "AgCd2InSe4", "space_group": "I-42m", "property": "self-trapping of a carrier as a small polaron", "of": {"carrier": "hole"}, "method": {"name": "r²SCAN+rVV10 supercell at one k-point, searched from several distortions in PBEsol, with the carrier's self-interaction avoided by taking its energy from an orbital of the distorted, neutral cell and its forces from a run with a twentieth of it", "program": "VASP 6.6.1, with our DFT code for the permittivities", "known_error": "In 34 cases in oxides and halides, of which only three were free holes, it agreed with measurement on whether a carrier traps itself."}, "notes": ["A starting distortion around a single atom was calculated for Se and Ag, and for no other element.", "The remaining notes are on the crystal's structure and ground state.", "r²SCAN+rVV10 puts Cu's and Ag's filled d levels too high, so such a compound's gap is typically 0.6 to 1.1 eV too narrow, and can close."], "values": {"trapping_energy_eV": 0.0}, "structure": {"cell": {"a": 6.115, "c": 11.978}, "sites": [["Ag", "2a", 0, 0, 0], ["Cd", "4d", 0, 0.5, 0.25], ["In", "2b", 0, 0, 0.5], ["Se", "8i", 0.2468, 0.2468, 0.3769]], "relaxed_in": "r²SCAN+rVV10", "starting_structure": "a calculated one from the Alexandria database"}, "ground_state": {"method": "r²SCAN+rVV10", "program": "our DFT code", "energy_above_hull_meV_per_atom": 1, "magnetic_order": "none"}, "notes_on_the_results": {"notes": ["The supercell has 48 atoms, and its images lie 11.4 Å apart. In that cell, at one mean-value k-point, away from Γ, VASP relaxed four starting distortions with PBEsol, in which none bound the hole, and then the likeliest of them with r²SCAN+rVV10. In r²SCAN+rVV10, at that k-point, the undistorted cell's highest filled orbital is 64% on Se, 26% on Ag and 7% on Cd, counting only what lies within spheres about the atoms.", "No self-trapped hole was found. From the likeliest starting structure it spread too far to count as localised in both functionals, even when the forces that it exerts on the atoms were artificially increased. So the trapping energy is given as 0. A large polaron, wider than the cell, isn't ruled out."]}, "run_times": {"this_property": ["Our DFT code, r²SCAN single point, 2 runs (8 atoms): 6 s (75 k-points) and 12 s (200 k-points) on 4 vCPUs (Intel Xeon 6975P-C).", "Our DFT code, r²SCAN single point with band energies, 2 runs (8 atoms, 5×5×5 k-mesh): 9 s (bands at 3 k-points) and 14 s (bands at 70 k-points) on 4 vCPUs.", "Our DFT code, r²SCAN DFPT Γ-point phonons, permittivity and Born charges with their ground state (8 atoms, 200 k-points, further k-points of its own for the field's response): 4.3 min on 4 vCPUs (Intel Xeon 6975P-C)."]}}